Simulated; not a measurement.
{"formula": "HfO2", "space_group": "Pca2_1", "property": "point defect", "of": {"defect": "interstitial Au"}, "method": {"name": "r²SCAN supercell at one k-point, searched from several starting structures in PBEsol, corrected for its size, and set against HSE06's band edges, with the energies of the states that are stable or nearly so from a larger supercell of 192 atoms", "program": "VASP 6.6.1, with our DFT code for the band edges and the permittivity, and pydefect 0.10.1 for the correction", "known_error": "Twenty-nine levels of Ti to Cu, nearly all in tetrahedral semiconductors, were 0.2 eV from measured ones on average, but both in gaps of over 3.5 eV were 0.8 too high; formation energies were 0.5 eV off for Schottky and Frenkel pairs, nearly all in halides, and a like calculation of neutral oxygen vacancies was 0.8 eV off; those tests had no larger supercell and no 4d or 5d guest."}, "notes": ["Charges from +4 to −3 were calculated, in a supercell of 96 atoms whose images lie 10.5 Å apart. There, at one mean-value k-point, away from Γ, VASP relaxed 35 defect structures with PBEsol, and then, with r²SCAN, the best at each charge that the defect held. A relaxation stops, often at its first step in the second functional, once it is predicted to gain under 4 meV more in the first or 8 meV in the second, and that gain is counted. One that runs out of steps may have up to 50 meV left. The size correction (after Kumagai and Oba) uses a static permittivity of 19 to 24 by axis.", "A charge more negative than −1 would be unusual for this defect, and isn't counted. Its last electrons may be trapped on the host's atoms beside it. Whether a charge more negative than −1 is stable isn't known, since that turns on an energy that this method can't give.", "Spin–orbit coupling is left out, though it is strong in the 5d shell of Au, so any level or spin that involves that shell is less sure.", "The remaining notes are on the crystal's structure and ground state.", "The gap in r²SCAN is typically 20 to 30% too narrow, by our tests."], "caution": "Some of these results are doubtful; see the notes after them.", "structure": {"cell": {"a": 5.247, "b": 5.031, "c": 5.06}, "sites": [["Hf", "4a", 0.0325, 0.233, 0], ["O", "4a", 0.133, 0.43, 0.3602], ["O", "4a", 0.2321, 0.9611, 0.7499]], "relaxed_in": "r²SCAN", "starting_structure": "a calculated one from the Materials Project"}, "values": {"host_band_gap_eV": 6.08, "stable_charges": [4, 3, 1, -1], "further_charges_may_be_stable": true, "transition_levels": [{"charges": "+4/+3", "above_valence_band_eV": 0.39, "below_conduction_band_eV": 5.69}, {"charges": "+3/+1", "above_valence_band_eV": 1.62, "below_conduction_band_eV": 4.46}, {"charges": "+1/-1", "above_valence_band_eV": 3.28, "below_conduction_band_eV": 2.8}], "formation_energy_with_fermi_level_at_valence_band_top_eV": {"+4": 0.69, "+3": 1.08, "+2": 2.71, "+1": 4.33, "0": 7.88, "-1": 10.89}, "formation_energy_with_fermi_level_in_mid_gap_eV": 7.37, "growth_for_these_energies": {"favours_the_defect": "most", "chemical_potentials_from_elements_at_0_K_eV": {"Au": 0.0}, "in_equilibrium_with": ["elemental Au"]}, "unpaired_electrons": {"+4": 1, "+3": 0, "+1": 0, "-1": 0}, "capture_of_a_carrier": {"charge_before": 0, "captures": "electron", "zero_phonon_line_eV": 3.07, "relaxation_energy_eV": 1.08, "mean_phonon_energy_meV": 59, "huang_rhys_factor": null, "classical_barrier_to_nonradiative_capture_eV": 0.91, "emission_peak_if_radiative_eV": 1.99, "emission_width_at_300_K_eV": 0.66}}, "ground_state": {"method": "r²SCAN", "program": "our DFT code", "energy_above_hull_meV_per_atom": 20, "magnetic_order": "none"}, "notes_on_the_results": {"notes": ["Aligned by the mean electrostatic potential, HSE06's valence-band top lies 0.71 eV below r²SCAN's, and its conduction-band bottom 0.47 eV above r²SCAN's, whose gap is 4.90 eV with the supercell's settings. These values leave out spin–orbit coupling, which narrows the ground state's gap by 0.05 eV. Unless it is said below, a deep level stays put while those edges move, so its depth changes by that edge's shift.", "With r²SCAN, VASP also relaxed the states that are stable or nearly so in a larger supercell, of 192 atoms whose images lie 14.3 Å apart, and corrected them likewise. That changed their energies by +0.32 eV at +4, +0.08 eV at +3, −0.03 eV at +2, −0.02 eV at +1, −0.10 eV at 0, −0.21 eV at −1, −0.22 eV at −2 and −0.32 eV at −3. The results include those changes, while the structures, the relaxation that follows a capture and any other state's energy are the first cell's. Counting from the valence-band top, the first cell alone gave (+4/+3) at 0.63 eV; (+3/+1) at 1.67 eV; (+1/−1) at 3.38 eV; (−1/−2) at 5.17 eV; (−2/−3) at 5.31 eV. Not all of that is settled. A still larger cell might move (+4/+3) and (−2/−3) by up to as much again, either way.", "The level (+3/+1) takes more than one electron at once, but there the charge +2 lies 0.01 eV higher, so near that a negative U isn't shown. The level (+1/−1) takes more than one electron at once (negative U), and there the charge 0 lies 0.27 eV higher.", "At a charge of +3, it has 4 O at 1.95 to 2.02 Å. At a charge of +4, with one unpaired electron and 79% of the atoms' spin on two O and one Au, it has 6 O at 1.97 to 2.30 Å. At a charge of +1, it has 4 O at 2.10 to 2.31 Å and 2 Hf at 2.53 Å, and one O atom has moved 0.8 Å away from it. At a charge of −1, it has 7 O at 2.42 to 2.83 Å and 3 Hf at 2.47 to 2.64 Å, and one O atom has moved 1.2 Å away from it. At a charge of −2, with one unpaired electron and 36% of the atoms' spin on one Hf and one Au, it has 7 O at 2.42 to 2.85 Å and 5 Hf at 2.47 to 2.95 Å, and one O atom has moved 1.3 Å away from it.", "At a charge of 0 the defect can capture an electron from the conduction-band bottom, which frees 3.07 eV. The atoms then move, by 5.0 amu^½ Å in mass-weighted distance, and give 1.08 eV to phonons, so the emission peaks at 1.99 eV. Of that relaxation, 0.35 eV is the correction for the cell's size, mostly for the ions' polarisation beyond it. The motion and its forces are only those within the cell. By the forces that set off that motion, the phonons' mean energy is 59 meV, and so the Huang–Rhys factor is 19. That makes the band 0.59 eV wide at half its height in the cold, and 0.66 eV at 300 K. The two states' parabolas cross 0.91 eV up, which is the classical barrier to capture without light. Any error in HSE06's gap passes into these energies. This capture is at the level (0/−1), 3.01 eV above the valence-band top and 3.07 eV below the conduction-band bottom. That isn't among the levels above, since the state at a charge of 0 misses being stable by 0.27 eV where it comes nearest. In that state, with one unpaired electron and 43% of the atoms' spin on one Au and one O, it has 5 O at 2.27 to 2.70 Å and 3 Hf at 2.48 to 2.60 Å, and one O atom has moved 1.1 Å away from it. Stiff modes rule the phonons' mean energy, and far softer ones the atoms' motion, so that Huang–Rhys factor can't be trusted. This isn't the light of a transition within Au's own d or f shells, which wasn't calculated. The electron is taken from its band's edge, though by this method it first traps itself in this crystal, by 0.36 eV, which would lower the zero-phonon line by as much. In our tests in GaN, this method's emission peaks were 0.15 to 0.9 eV too low.", "At a charge of +3 at least one starting structure didn't settle, or rearranged the whole cell, and is left out. Where Au has a partly filled d or f shell, its levels are less sure, since r²SCAN misplaces such a shell. The spin isn't settled, since in the first supercell, with two unpaired electrons the charge of −3 lies only about 0.02 eV higher than with none.", "These numbers aren't settled, and are only for information. With the Fermi level at the valence-band top, the formation energy came out at 16.06 eV at a charge of −2 and 21.26 eV at −3. Counted from the valence-band top, the runs put the level (−1/−2) at 5.16 eV and the level (−2/−3) at 5.21 eV.", "The size correction reaches 2.1 eV in the first supercell, so the energy at a charge of +4 is less sure. The level (+4/+3) lies inside r²SCAN's own valence band, and would leave the gap if it moved with that edge to HSE06's. By this method, the last hole at a charge of +4 is bound hardly more deeply, if at all, than one that traps itself in the perfect crystal, which gains 0.57 eV with its self-interaction avoided. So it may belong or pass to the host, and that charge may not be stable. Each charge's spin was chosen at a k-point that splits degenerate levels, and in PBEsol unless another came close there, so a higher one may be the true one. Only its likeliest places were calculated, so a lower one may have been missed. Only the nearest neighbours are listed, so longer bonds may be left out. HSE06 often makes so wide a gap too narrow, by a few tenths of an eV or, in the widest, by over 2 eV, so levels may lie further from one edge or both than is given, and one just inside the true gap may be missed. The edges' error also passes into the formation energies of charged states, and of those with a shallow or localised carrier.", "The functionals r²SCAN, HSE06 and DD-RSH-CAM agree that this defect can turn positive (a donor level) or negative (an acceptor level), but not on its charges: in r²SCAN it is stable at a charge of +4, +3, +1 and −1; in HSE06 and DD-RSH-CAM at +4, +3, +2, +1 and −1. A level counts here however deep it is, and needn't dope the crystal. Further charges may be stable in each. Of the levels that can be compared, (+4/+3) differs most: r²SCAN, HSE06 and DD-RSH-CAM put it 6%, 4% and 14% of the way up their gaps, and differ by 10% of the gap. These results aren't independent: each hybrid starts from r²SCAN's structures and spins and tries no other charge, and r²SCAN takes HSE06's band edges.", "Across a series of dopants between the atoms in this crystal, r²SCAN and HSE06 mostly agree on the trend of the levels that both give as values. Among 16 dopants, 75 pairs of those levels have the same charges and lie at least 5% of the gap apart in some functional, and both put 74 of these pairs in the same order. That leaves out any level that one of them doesn't settle, on which they may agree less. On whether a dopant can turn positive, negative, both or neither anywhere in the gap, they agree for 17 of the 17 whose stable charges both give. DD-RSH-CAM has too few of those levels to be compared.", "The remaining notes are on the crystal's structure and ground state.", "The crystal lies 20 meV per atom above another structure of this formula, a measured one (COD 1528988) in space group P2_1/c."]}, "run_times": {"this_property": ["Our DFT code, r²SCAN single point (12 atoms, 96 k-points): 13 s on 4 vCPUs (AMD EPYC).", "Our DFT code, HSE06 single point with band energies (12 atoms, 36 k-points, bands at 10 k-points): 60 s on 16 vCPUs (AMD EPYC).", "Our DFT code, r²SCAN single point with band energies (12 atoms, 128 k-points, bands at 4 k-points): 17 s on 4 vCPUs (AMD EPYC).", "Our DFT code, r²SCAN DFPT Γ-point phonons, permittivity and Born charges with their ground state (12 atoms, 96 k-points, further k-points of its own for the field's response): 32 s on 16 vCPUs (AMD EPYC).", "pydefect, finite-size charge corrections, 49 runs: 2 to 3 s each on 4 vCPUs (AMD EPYC), summing to 1.9 min.", "Its runs, timed or not, include those on the perfect crystal, and any on an element, but not those behind its hull of competing phases."]}}